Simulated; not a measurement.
{"series": "dissociative adsorption, as the strain changes (reaction: BH₃(g) → BH₂* + H*; crystal: Si₀.₇₅Ge₀.₂₅; face: (001)-2×1; cover of the other sites: none; at the two atoms of one dimer (bare Si and bare Si))", "what_changes": "the strain", "about": "These values are gathered from the members' own records, and the series may have further members that aren't given here. A pair of members is compared in the methods that have both. The methods disagree on it if two put it in opposite orders, each by more than any stated margin, and it's otherwise too close to tell if one is within that margin. Signs are counted likewise. A percentage is null where the mean size is within the margin. Agreement between methods doesn't show that they're right.", "quantities": [{"quantity": "the barrier from the lowest earlier minimum on the surface to the saddle, in eV", "methods_and_checks": ["Plane-wave PAW DFT on slabs in the DFT code, with no zero-point terms. A learned potential proposed the structures, r²SCAN+rVV10 converged them, and any other method is a single point on those. This sort of step missed our check against measurements. Against 3 measured activation energies of hydrides' and HCl's sticking on Si(001) and Ge(001), with zero-point terms added and the lowest of our mechanisms for each, r²SCAN+rVV10 was off by 0.33 eV on average (98% of their mean size), and too low in each. On the same structures the error was 0.26 eV (77%) in HSE06-D3(BJ), 0.21 eV (62%) in rev-vdW-DF2, 0.19 eV (57%) in RPBE. An apparent activation energy of sticking is only a rough measure of the saddle's energy from the gas. RPBE has no dispersion term, so can put a state that dispersion binds, as it does a large adsorbed molecule, far too high. The methods' agreement is therefore also counted without it."], "members": [{"member": "that of growth on Si", "note": "Its own record lists a doubt. In its lowest product a fragment is also bonded to a further atom of the surface, and other members may have missed such a form.", "r²SCAN+rVV10": 0.09, "HSE06-D3(BJ)": 0.1, "rev-vdW-DF2": 0.09, "RPBE": 0.09}, {"member": "none", "note": "Its own record lists a doubt. In its lowest product a fragment is also bonded to a further atom of the surface, and other members may have missed such a form.", "r²SCAN+rVV10": 0.09, "HSE06-D3(BJ)": 0.1, "rev-vdW-DF2": 0.09, "RPBE": 0.09}], "agreement": {"margin": 0.03, "all methods but RPBE": {"on_each_member's_sign": {"agree": 2, "disagree": 0}, "on_each_pair's_order": {"agree": 0, "disagree": 0, "too_close_to_tell": 1}}, "all methods": {"on_each_member's_sign": {"agree": 2, "disagree": 0}, "on_each_pair's_order": {"agree": 0, "disagree": 0, "too_close_to_tell": 1}}, "HSE06-D3(BJ) against r²SCAN+rVV10": {"on_each_member's_sign": {"agree": 2, "disagree": 0}, "on_each_pair's_order": {"agree": 0, "disagree": 0, "too_close_to_tell": 1}, "mean_difference": 0.01, "mean_absolute_difference_as_percent_of_the_mean_size": 11.1, "mean_absolute_difference_in_changes_between_members_as_percent_of_their_mean_size": null}, "rev-vdW-DF2 against r²SCAN+rVV10": {"on_each_member's_sign": {"agree": 2, "disagree": 0}, "on_each_pair's_order": {"agree": 0, "disagree": 0, "too_close_to_tell": 1}, "mean_difference": 0.0, "mean_absolute_difference_as_percent_of_the_mean_size": 0.0, "mean_absolute_difference_in_changes_between_members_as_percent_of_their_mean_size": null}, "RPBE against r²SCAN+rVV10": {"on_each_member's_sign": {"agree": 2, "disagree": 0}, "on_each_pair's_order": {"agree": 0, "disagree": 0, "too_close_to_tell": 1}, "mean_difference": 0.0, "mean_absolute_difference_as_percent_of_the_mean_size": 0.0, "mean_absolute_difference_in_changes_between_members_as_percent_of_their_mean_size": null}}}, {"quantity": "the largest rise on the whole way from the reactants to the products, any desorption included, in eV", "methods_and_checks": ["Plane-wave PAW DFT on slabs in the DFT code, with no zero-point terms. A learned potential proposed the structures, r²SCAN+rVV10 converged them, and any other method is a single point on those. This sort of step missed our check against measurements. Against 3 measured activation energies of hydrides' and HCl's sticking on Si(001) and Ge(001), with zero-point terms added and the lowest of our mechanisms for each, r²SCAN+rVV10 was off by 0.33 eV on average (98% of their mean size), and too low in each. On the same structures the error was 0.26 eV (77%) in HSE06-D3(BJ), 0.21 eV (62%) in rev-vdW-DF2, 0.19 eV (57%) in RPBE. An apparent activation energy of sticking is only a rough measure of the saddle's energy from the gas. RPBE has no dispersion term, so can put a state that dispersion binds, as it does a large adsorbed molecule, far too high. The methods' agreement is therefore also counted without it."], "members": [{"member": "that of growth on Si", "note": "Its own record lists a doubt. In its lowest product a fragment is also bonded to a further atom of the surface, and other members may have missed such a form.", "r²SCAN+rVV10": 0.09, "HSE06-D3(BJ)": 0.1, "rev-vdW-DF2": 0.09, "RPBE": 0.09}, {"member": "none", "note": "Its own record lists a doubt. In its lowest product a fragment is also bonded to a further atom of the surface, and other members may have missed such a form.", "r²SCAN+rVV10": 0.09, "HSE06-D3(BJ)": 0.1, "rev-vdW-DF2": 0.09, "RPBE": 0.09}], "agreement": {"margin": 0.03, "all methods but RPBE": {"on_each_member's_sign": {"agree": 2, "disagree": 0}, "on_each_pair's_order": {"agree": 0, "disagree": 0, "too_close_to_tell": 1}}, "all methods": {"on_each_member's_sign": {"agree": 2, "disagree": 0}, "on_each_pair's_order": {"agree": 0, "disagree": 0, "too_close_to_tell": 1}}, "HSE06-D3(BJ) against r²SCAN+rVV10": {"on_each_member's_sign": {"agree": 2, "disagree": 0}, "on_each_pair's_order": {"agree": 0, "disagree": 0, "too_close_to_tell": 1}, "mean_difference": 0.01, "mean_absolute_difference_as_percent_of_the_mean_size": 11.1, "mean_absolute_difference_in_changes_between_members_as_percent_of_their_mean_size": null}, "rev-vdW-DF2 against r²SCAN+rVV10": {"on_each_member's_sign": {"agree": 2, "disagree": 0}, "on_each_pair's_order": {"agree": 0, "disagree": 0, "too_close_to_tell": 1}, "mean_difference": 0.0, "mean_absolute_difference_as_percent_of_the_mean_size": 0.0, "mean_absolute_difference_in_changes_between_members_as_percent_of_their_mean_size": null}, "RPBE against r²SCAN+rVV10": {"on_each_member's_sign": {"agree": 2, "disagree": 0}, "on_each_pair's_order": {"agree": 0, "disagree": 0, "too_close_to_tell": 1}, "mean_difference": 0.0, "mean_absolute_difference_as_percent_of_the_mean_size": 0.0, "mean_absolute_difference_in_changes_between_members_as_percent_of_their_mean_size": null}}}, {"quantity": "the saddle's energy from the gas, in eV", "methods_and_checks": ["Plane-wave PAW DFT on slabs in the DFT code, with no zero-point terms. A learned potential proposed the structures, r²SCAN+rVV10 converged them, and any other method is a single point on those. This sort of step missed our check against measurements. Against 3 measured activation energies of hydrides' and HCl's sticking on Si(001) and Ge(001), with zero-point terms added and the lowest of our mechanisms for each, r²SCAN+rVV10 was off by 0.33 eV on average (98% of their mean size), and too low in each. On the same structures the error was 0.26 eV (77%) in HSE06-D3(BJ), 0.21 eV (62%) in rev-vdW-DF2, 0.19 eV (57%) in RPBE. An apparent activation energy of sticking is only a rough measure of the saddle's energy from the gas. RPBE has no dispersion term, so can put a state that dispersion binds, as it does a large adsorbed molecule, far too high. The methods' agreement is therefore also counted without it."], "members": [{"member": "that of growth on Si", "note": "Its own record lists a doubt. In its lowest product a fragment is also bonded to a further atom of the surface, and other members may have missed such a form.", "r²SCAN+rVV10": -2.07, "HSE06-D3(BJ)": -2.01, "rev-vdW-DF2": -1.83, "RPBE": -1.51}, {"member": "none", "note": "Its own record lists a doubt. In its lowest product a fragment is also bonded to a further atom of the surface, and other members may have missed such a form.", "r²SCAN+rVV10": -2.09, "HSE06-D3(BJ)": -2.03, "rev-vdW-DF2": -1.85, "RPBE": -1.54}], "agreement": {"margin": 0.03, "all methods but RPBE": {"on_each_member's_sign": {"agree": 2, "disagree": 0}, "on_each_pair's_order": {"agree": 0, "disagree": 0, "too_close_to_tell": 1}}, "all methods": {"on_each_member's_sign": {"agree": 2, "disagree": 0}, "on_each_pair's_order": {"agree": 0, "disagree": 0, "too_close_to_tell": 1}}, "HSE06-D3(BJ) against r²SCAN+rVV10": {"on_each_member's_sign": {"agree": 2, "disagree": 0}, "on_each_pair's_order": {"agree": 0, "disagree": 0, "too_close_to_tell": 1}, "mean_difference": 0.06, "mean_absolute_difference_as_percent_of_the_mean_size": 2.9, "mean_absolute_difference_in_changes_between_members_as_percent_of_their_mean_size": null}, "rev-vdW-DF2 against r²SCAN+rVV10": {"on_each_member's_sign": {"agree": 2, "disagree": 0}, "on_each_pair's_order": {"agree": 0, "disagree": 0, "too_close_to_tell": 1}, "mean_difference": 0.24, "mean_absolute_difference_as_percent_of_the_mean_size": 11.5, "mean_absolute_difference_in_changes_between_members_as_percent_of_their_mean_size": null}, "RPBE against r²SCAN+rVV10": {"on_each_member's_sign": {"agree": 2, "disagree": 0}, "on_each_pair's_order": {"agree": 0, "disagree": 0, "too_close_to_tell": 1}, "mean_difference": 0.555, "mean_absolute_difference_as_percent_of_the_mean_size": 26.7, "mean_absolute_difference_in_changes_between_members_as_percent_of_their_mean_size": null}}}, {"quantity": "the adsorption energy, in eV", "methods_and_checks": ["Plane-wave PAW DFT on slabs in the DFT code, with no zero-point terms. A learned potential proposed the structures, r²SCAN+rVV10 converged them, and any other method is a single point on those. This sort of step missed our check against measurements. Against 3 measured activation energies of hydrides' and HCl's sticking on Si(001) and Ge(001), with zero-point terms added and the lowest of our mechanisms for each, r²SCAN+rVV10 was off by 0.33 eV on average (98% of their mean size), and too low in each. On the same structures the error was 0.26 eV (77%) in HSE06-D3(BJ), 0.21 eV (62%) in rev-vdW-DF2, 0.19 eV (57%) in RPBE. An apparent activation energy of sticking is only a rough measure of the saddle's energy from the gas. RPBE has no dispersion term, so can put a state that dispersion binds, as it does a large adsorbed molecule, far too high. The methods' agreement is therefore also counted without it."], "members": [{"member": "that of growth on Si", "note": "Its own record lists a doubt. In its lowest product a fragment is also bonded to a further atom of the surface, and other members may have missed such a form.", "r²SCAN+rVV10": -2.16, "HSE06-D3(BJ)": -2.11, "rev-vdW-DF2": -1.92, "RPBE": -1.6}, {"member": "none", "note": "Its own record lists a doubt. In its lowest product a fragment is also bonded to a further atom of the surface, and other members may have missed such a form.", "r²SCAN+rVV10": -2.18, "HSE06-D3(BJ)": -2.12, "rev-vdW-DF2": -1.94, "RPBE": -1.63}], "agreement": {"margin": 0.03, "all methods but RPBE": {"on_each_member's_sign": {"agree": 2, "disagree": 0}, "on_each_pair's_order": {"agree": 0, "disagree": 0, "too_close_to_tell": 1}}, "all methods": {"on_each_member's_sign": {"agree": 2, "disagree": 0}, "on_each_pair's_order": {"agree": 0, "disagree": 0, "too_close_to_tell": 1}}, "HSE06-D3(BJ) against r²SCAN+rVV10": {"on_each_member's_sign": {"agree": 2, "disagree": 0}, "on_each_pair's_order": {"agree": 0, "disagree": 0, "too_close_to_tell": 1}, "mean_difference": 0.055, "mean_absolute_difference_as_percent_of_the_mean_size": 2.5, "mean_absolute_difference_in_changes_between_members_as_percent_of_their_mean_size": null}, "rev-vdW-DF2 against r²SCAN+rVV10": {"on_each_member's_sign": {"agree": 2, "disagree": 0}, "on_each_pair's_order": {"agree": 0, "disagree": 0, "too_close_to_tell": 1}, "mean_difference": 0.24, "mean_absolute_difference_as_percent_of_the_mean_size": 11.1, "mean_absolute_difference_in_changes_between_members_as_percent_of_their_mean_size": null}, "RPBE against r²SCAN+rVV10": {"on_each_member's_sign": {"agree": 2, "disagree": 0}, "on_each_pair's_order": {"agree": 0, "disagree": 0, "too_close_to_tell": 1}, "mean_difference": 0.555, "mean_absolute_difference_as_percent_of_the_mean_size": 25.6, "mean_absolute_difference_in_changes_between_members_as_percent_of_their_mean_size": null}}}, {"quantity": "the reaction energy, in eV", "methods_and_checks": ["Plane-wave PAW DFT on slabs in the DFT code, with no zero-point terms. A learned potential proposed the structures, r²SCAN+rVV10 converged them, and any other method is a single point on those. This sort of step missed our check against measurements. Against 3 measured activation energies of hydrides' and HCl's sticking on Si(001) and Ge(001), with zero-point terms added and the lowest of our mechanisms for each, r²SCAN+rVV10 was off by 0.33 eV on average (98% of their mean size), and too low in each. On the same structures the error was 0.26 eV (77%) in HSE06-D3(BJ), 0.21 eV (62%) in rev-vdW-DF2, 0.19 eV (57%) in RPBE. An apparent activation energy of sticking is only a rough measure of the saddle's energy from the gas. RPBE has no dispersion term, so can put a state that dispersion binds, as it does a large adsorbed molecule, far too high. The methods' agreement is therefore also counted without it."], "members": [{"member": "that of growth on Si", "note": "Its own record lists a doubt. In its lowest product a fragment is also bonded to a further atom of the surface, and other members may have missed such a form.", "r²SCAN+rVV10": -2.41, "HSE06-D3(BJ)": -2.29, "rev-vdW-DF2": -2.15, "RPBE": -1.76}, {"member": "none", "note": "Its own record lists a doubt. In its lowest product a fragment is also bonded to a further atom of the surface, and other members may have missed such a form.", "r²SCAN+rVV10": -2.41, "HSE06-D3(BJ)": -2.28, "rev-vdW-DF2": -2.15, "RPBE": -1.75}], "agreement": {"margin": 0.03, "all methods but RPBE": {"on_each_member's_sign": {"agree": 2, "disagree": 0}, "on_each_pair's_order": {"agree": 0, "disagree": 0, "too_close_to_tell": 1}}, "all methods": {"on_each_member's_sign": {"agree": 2, "disagree": 0}, "on_each_pair's_order": {"agree": 0, "disagree": 0, "too_close_to_tell": 1}}, "HSE06-D3(BJ) against r²SCAN+rVV10": {"on_each_member's_sign": {"agree": 2, "disagree": 0}, "on_each_pair's_order": {"agree": 0, "disagree": 0, "too_close_to_tell": 1}, "mean_difference": 0.125, "mean_absolute_difference_as_percent_of_the_mean_size": 5.2, "mean_absolute_difference_in_changes_between_members_as_percent_of_their_mean_size": null}, "rev-vdW-DF2 against r²SCAN+rVV10": {"on_each_member's_sign": {"agree": 2, "disagree": 0}, "on_each_pair's_order": {"agree": 0, "disagree": 0, "too_close_to_tell": 1}, "mean_difference": 0.26, "mean_absolute_difference_as_percent_of_the_mean_size": 10.8, "mean_absolute_difference_in_changes_between_members_as_percent_of_their_mean_size": null}, "RPBE against r²SCAN+rVV10": {"on_each_member's_sign": {"agree": 2, "disagree": 0}, "on_each_pair's_order": {"agree": 0, "disagree": 0, "too_close_to_tell": 1}, "mean_difference": 0.655, "mean_absolute_difference_as_percent_of_the_mean_size": 27.2, "mean_absolute_difference_in_changes_between_members_as_percent_of_their_mean_size": null}}}]}